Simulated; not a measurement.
{"what": "the C 1s and O 1s XPS lines at a defect", "defect": "interstitial C", "place": "1.1 Å into the amorphous SiO₂ from interface 1, 4H-SiC(1-100) under SiO₂", "stack": "SiO₂ on 4H-SiC(1-100)", "series": ["XPS lines: interstitial C in a stack of SiO₂ on 4H-SiC(1-100), by its depth at interface 1, 4H-SiC(1-100) under SiO₂"], "model": "The clean cell has 265 atoms and is 12.3 × 10.1 Å in the plane. It repeats 13 Å of 4H-SiC and 12 Å of amorphous SiO₂, with no vacuum. In the plane the 4H-SiC has r²SCAN's lattice constant (a = 3.078 Å). The film is one small, fully bonded network of about 2.2 g/cm³, which stands in for the glass. Interface 1 has seven Si–O, four C–Si and three C–O bonds to the film. Interface 2 has seven Si–O, five C–Si and two C–O bonds to the film. The cell is one of 48 networks that were annealed by switching bonds under a model of springs, with four H atoms on chosen sorts of site. The learned potential PET-MAD relaxed the lowest, and r²SCAN chose among eight for a low energy, a clean gap, a small field in the channel and a usual density. The cell was aged until 47 anneals and pushes with PET-MAD proposed nothing that r²SCAN put 0.01 eV lower. r²SCAN then relaxed its atoms and its period. A real interface has many local structures, and this is only one.", "method": "XPS binding energies by ΔSCF in VASP 6.6.1, with plane waves to 420 eV and PAW potentials, in the screened hybrid HSE06, the meta-GGA r²SCAN and the GGA PBEsol, each self-consistent. A binding energy is the total energy with one core electron taken from one atom, less the ground state's, with the atoms held. The valence electrons relax about the hole. The hole is spherical and has no spin, and the other core electrons are frozen, so there are no multiplets, spin–orbit splittings, satellites or widths. The structures were relaxed beforehand in our DFT code's HSE06. The runs have the one k-point (¼, ¼, ¼). The electron leaves the cell, and the hole's periodic images are removed by this study's own solution of Komsa and Pasquarello's model, with the layers' calculated optical permittivities. That leaves a lone hole at its nearest interface, with the thick layer on each side going on for ever, and with any layer of under 8.5 Å between them as it is. No layer has free carriers. The defect has the lowest form that a search found near its site, from starts that were built by rule or proposed by learned potentials. It's named as it was built, and its bonds show what it became. Only a few of the added and near atoms have a hole. Most near ones were picked for a bond to an added atom or for the largest change of their potential in our DFT code, so they aren't typical. Each charge has the spin that a search for lower electronic states found in our DFT code, and keeps it with the hole. Of the charges that stayed at the defect, those given are up to three that HSE06 has lowest as the Fermi level crosses the gap of 4H-SiC, with the one at its top, and the neutral one of a bare O vacancy. None under −4 was tried, and those over +4 only for some impurities and added protons. The defect's own images are removed by that model too, with static permittivities, and its cell is lined up with the clean stack at the far atoms. The PAW files are C, H, O and Si_GW. VASP's warning from BRMIX comes once, as a charged cell's run starts from neutral atoms' densities, and is harmless there. Where mixing didn't settle, a run went on by direct minimisation, and any error from FEXCP is that first try's.", "known_errors": "Against measurements, this study's HSE06 values (r²SCAN's at metals) were off on average by 0.32 eV (28.4%) in 55 shifts of atoms at interfaces or defects (with the right sign in 50 of the 51 of 0.3 eV or more), 0.33 eV (12.1%) in 16 shifts between layers (with the right sign in 16 of the 16 of 0.3 eV or more) and 0.42 eV (42% of a typical shift of 1 eV) in 38 lines counted from another element's or from a metal's Fermi level. Our marks are 25% with nine right signs in ten for each of the first two groups, and 0.5 eV for the third. By those, the first misses. Without GeO₂'s values, whose miss led us to change Ge's PAW file, the first group was 0.29 eV (26.6%) off, and the first misses. 49 more measured values have no calculated one. A measured peak's assignment to a bonding is itself often inferred, and some were measured on another shell, as Ga's and Ge's 3d. Of the shifts in the first two groups, O's 12 were 0.50 eV (32.1%) off. As a test of the frozen core, HSE06's shifts between gas molecules were set against all-electron ΔSCF in PySCF: C 1s was, on average over 6 shifts, 0.09 eV (2%) off, mostly too large; O 1s was, on average over 15 shifts, 0.02 eV (1%) off. In r²SCAN, a cell of twice the area moved six shifts in three clean stacks by up to 0.04 eV (4% of a shift of 1 eV), and a 4 × 4 mesh of k-points by up to 0.01. A shift between two layers includes this model's interface dipole. Its error can only be judged from the band offsets, which have the functional's own error too. Over this study's defects the size checks average 0.02, 0.03 and 0.07 eV at charges 0, ±1 and ±2 (about 9, 3 and 6% of the initial-state changes), though far-reaching forms have none. At ±3 and ±4, where few have one, the correction for the defect's images averages 0.4 eV (25%). No higher charge has one, so those are the least sure. ", "notes": ["With the defect in charge +2, the added atom has pushed one of the stack's own over 2 Å away; C150 lies 3.3 Å from its own site in the clean stack; O210 lies 1.7 Å from its own site in the clean stack; 13 bonds beyond the defect's own atoms have formed or broken, so the changes include a rearrangement of the stack.", "An unpaired electron splits the lines of the atoms that it lies on, and the values are of the mean.", "No value is given where a run didn't converge or gave no result. That is so in HSE06 for C266 in charge +2.", "No value is given where the hole pulls an empty level under the filled ones, and draws electrons into it, which sudden photoemission need not do. That is so in r²SCAN and PBEsol for C266 in charge +2 and C266 in charge 0, and in PBEsol for C266 in charge −1.", "No value is given where it wasn't run, as r²SCAN's hole had drawn electrons into an empty level. That is so in HSE06 for C266 in charge 0.", "No value is given where the hole moves an electron from one of the defect's orbitals to another, which sudden photoemission need not do. That is so in HSE06 and r²SCAN for C266 in charge −1."], "conventions": "A shift is positive where the binding energy is higher, and counts from a layer's mean line in the clean stack: C 1s from that of the 4H-SiC and O 1s from that of the amorphous SiO₂. A mean line is that of the layer's regular inner atoms, with their mean initial state and the mean screening of up to three of them. A shift's initial-state part is that of the core's Kohn–Sham level in the ground state, and its final-state part is the rest, which comes from how the hole is screened. Each binding energy is calculated as a difference from the same line in a gas, and put on an absolute scale by the measured C 1s at 290.91 eV in CH₄ (as given in Huang, J. Chem. Theory Comput., 20, 7990, 2024) and O 1s at 539.9 eV in H₂O (as given in Huang, J. Chem. Theory Comput., 20, 7990, 2024). A shift uses no measured value. The valence edge of 4H-SiC is its bulk's, at the layer's middle in the clean stack, in each functional's own bands, and a crystal's includes spin–orbit coupling. Its distance from this cell's last filled level is our DFT code's, with r²SCAN's for PBEsol. A measurement from the Fermi level is higher by that level's height over the edge. An IAO charge is an atom's charge in our DFT code's intrinsic atomic orbitals, in HSE06, without the hole. Atoms keep their numbers in the clean stack. A depth counts from the plane that divides two layers, which an interface's own atoms can lie on either side of. Both interfaces are 4H-SiC(1-100) under SiO₂. Added atoms follow the last. A change is an atom's binding energy with the defect, less its own in the clean stack. Places in Å count from the defect's centre, with z across the layers. A size check is what a cell of twice the area, relaxed again, would add to a line's initial-state part, going by the potential at that atom in our DFT code's HSE06. The values don't include it.", "mean_lines_of_the_clean_stack": [{"line": "C 1s", "layer": "4H-SiC", "inner_atoms": 40, "of_which_a_hole_counts_in_the_mean": 1, "shift_eV": "the zero", "C 1s binding energy from the valence edge of 4H-SiC, eV": {"HSE06": 281.51, "r²SCAN": 281.82, "PBEsol": 282.28}, "standard_deviation_of_their_initial_state_shifts_in_PBEsol_eV": 0.06, "slope_of_the_layer's_initial_state_shifts_along_z_in_PBEsol_eV_per_nm": 0.02, "part of the line that is screening by the other layers, in the continuum model, eV": 0.04}, {"line": "O 1s", "layer": "amorphous SiO₂", "inner_atoms": 36, "of_which_a_hole_counts_in_the_mean": 3, "shift_eV": "the zero", "O 1s binding energy from the valence edge of 4H-SiC, eV": {"HSE06": 530.67, "r²SCAN": 531.18, "PBEsol": 531.44}, "standard_deviation_of_their_initial_state_shifts_in_PBEsol_eV": 0.18, "slope_of_the_layer's_initial_state_shifts_along_z_in_PBEsol_eV_per_nm": 0.3, "part of the line that is screening by the other layers, in the continuum model, eV": -0.16}], "the_same_atoms_in_the_clean_stack": [{"atom": "C150", "place": "1.1 Å into the 4H-SiC from interface 1", "bonds_angstrom": {"O210": 1.467, "Si132": 1.869, "Si149": 1.881, "Si135": 1.9}, "iao_charge": -0.58, "C 1s shift, eV": {"HSE06": 1.49, "r²SCAN": 1.51, "PBEsol": 1.46}, "parts_of_PBEsol's_shift_eV": {"initial_state": 1.19, "final_state": 0.27}}, {"atom": "O210", "place": "0.2 Å into the amorphous SiO₂ from interface 1", "bonds_angstrom": {"C150": 1.467, "Si192": 1.662}, "bond_angles_degrees": [114], "iao_charge": -0.65, "O 1s shift, eV": {"HSE06": -0.63, "r²SCAN": -0.66, "PBEsol": -0.6}, "parts_of_PBEsol's_shift_eV": {"initial_state": 0.46, "final_state": -1.06}}], "with_the_defect": [{"charge": "+2", "net_spin_moment_mu_B": 0, "place": "1.1 Å into the amorphous SiO₂ from interface 1", "new_bonds_angstrom": {"Si132–O210": 1.83, "Si135–O210": 1.84, "Si149–O210": 1.83, "C150–Si151": 1.86, "C150–Si167": 1.86, "C150–C266": 1.3, "Si192–O230": 1.88, "O209–C266": 1.16}, "broken_bonds_angstrom": {"Si132–C150": 3.67, "Si135–C150": 3.85, "Si149–C150": 4.91, "C150–O210": 3.45, "Si151–O209": 3.77, "Si167–O209": 3.58, "Si192–O210": 3.72}, "atoms_with_a_hole": [{"atom": "C266", "which": "added", "place": "1.1 Å into the amorphous SiO₂ from interface 1", "bonds_angstrom": {"O209": 1.156, "C150": 1.298}, "bond_angles_degrees": [178], "iao_charge": 0.47, "size_check_eV": -0.09}, {"atom": "C150", "which": "bonded to the added C", "place": "0.8 Å into the amorphous SiO₂ from interface 1", "bonds_angstrom": {"C266": 1.298, "Si167": 1.862, "Si151": 1.864}, "bond_angles_degrees": [112, 112, 121], "iao_charge": -0.83, "C 1s shift, eV": {"HSE06": 1.67, "r²SCAN": 1.77, "PBEsol": 1.58}, "parts_of_PBEsol's_shift_eV": {"initial_state": 0.83, "final_state": 0.75}, "change_eV": {"HSE06": 0.18, "r²SCAN": 0.26, "PBEsol": 0.12}, "parts_of_PBEsol's_change_eV": {"initial_state": -0.36, "final_state": 0.48}, "size_check_eV": -0.05}, {"atom": "O210", "which": "2.9 Å from the defect's centre", "place": "1.3 Å into the 4H-SiC from interface 1", "bonds_angstrom": {"Si132": 1.826, "Si149": 1.83, "Si135": 1.844}, "bond_angles_degrees": [115, 116, 117], "iao_charge": -0.78, "O 1s shift, eV": {"HSE06": 1.92, "r²SCAN": 1.88, "PBEsol": 1.7}, "parts_of_PBEsol's_shift_eV": {"initial_state": 3.07, "final_state": -1.37}, "change_eV": {"HSE06": 2.55, "r²SCAN": 2.53, "PBEsol": 2.31}, "parts_of_PBEsol's_change_eV": {"initial_state": 2.61, "final_state": -0.3}, "size_check_eV": -0.04}], "near_atoms_angstrom": {"C266": [0.0, 0.0, 0.0], "O209": [0.04, -1.11, 0.31], "C150": [-0.1, 1.24, -0.37], "Si167": [-1.55, 2.09, 0.43], "Si151": [0.14, 1.75, -2.14], "O231": [2.53, -0.9, 0.88], "O261": [-2.59, -0.83, 0.9], "O210": [0.14, -1.5, -2.45], "O203": [-1.6, 1.89, 2.03], "O254": [-2.78, 1.54, -0.53], "O239": [1.1, -0.51, 3.1], "Si192": [-2.92, -1.72, -0.35], "Si132": [-1.41, -0.8, -3.11], "C134": [-1.37, 1.07, -3.06], "Si173": [3.46, -0.55, -0.37], "O228": [3.3, 1.04, -0.7], "Si135": [1.72, -0.79, -3.08]}, "PBEsol's initial-state changes of the near atoms' lines, with no hole, eV": {"O209 1s": 2.43, "C150 1s": -0.36, "Si167 2p": 0.81, "Si151 2p": 0.81, "O231 1s": 0.73, "O261 1s": 1.18, "O210 1s": 2.61, "O203 1s": 0.76, "O254 1s": 0.92, "O239 1s": 0.75, "Si192 2p": 1.94, "Si132 2p": 2.17, "C134 1s": 1.12, "Si173 2p": 1.07, "O228 1s": 0.91, "Si135 2p": 1.84}}, {"charge": "0", "net_spin_moment_mu_B": 0, "place": "1.1 Å into the amorphous SiO₂ from interface 1", "new_bonds_angstrom": {"Si167–C266": 1.9, "O209–C266": 1.27, "O210–C266": 1.26}, "broken_bonds_angstrom": {"C150–O210": 2.76, "Si167–O209": 2.75}, "atoms_with_a_hole": [{"atom": "C266", "which": "added", "place": "1.1 Å into the amorphous SiO₂ from interface 1", "bonds_angstrom": {"O210": 1.261, "O209": 1.273, "Si167": 1.902}, "bond_angles_degrees": [117, 119, 123], "iao_charge": 0.32, "size_check_eV": -0.04}, {"atom": "C150", "which": "3.3 Å from the defect's centre", "place": "1.2 Å into the 4H-SiC from interface 1", "bonds_angstrom": {"Si132": 1.781, "Si135": 1.791, "Si149": 1.796}, "bond_angles_degrees": [111, 112, 113], "iao_charge": -1.2, "C 1s shift, eV": {"HSE06": -1.77, "r²SCAN": -1.72, "PBEsol": -1.57}, "parts_of_PBEsol's_shift_eV": {"initial_state": -1.42, "final_state": -0.15}, "change_eV": {"HSE06": -3.26, "r²SCAN": -3.23, "PBEsol": -3.03}, "parts_of_PBEsol's_change_eV": {"initial_state": -2.6, "final_state": -0.43}, "size_check_eV": -0.05}, {"atom": "O210", "which": "bonded to the added C", "place": "1.2 Å into the amorphous SiO₂ from interface 1", "bonds_angstrom": {"C266": 1.261, "Si192": 1.737}, "bond_angles_degrees": [134], "iao_charge": -0.46, "O 1s shift, eV": {"HSE06": 1.25, "r²SCAN": 1.03, "PBEsol": 0.88}, "parts_of_PBEsol's_shift_eV": {"initial_state": 1.8, "final_state": -0.92}, "change_eV": {"HSE06": 1.87, "r²SCAN": 1.68, "PBEsol": 1.48}, "parts_of_PBEsol's_change_eV": {"initial_state": 1.34, "final_state": 0.14}, "size_check_eV": 0.0}], "near_atoms_angstrom": {"C266": [0.0, 0.0, 0.0], "O210": [-0.18, -1.24, 0.12], "O209": [1.0, 0.38, -0.69], "Si167": [-1.27, 1.3, 0.57], "O254": [-2.38, 0.74, -0.49], "Si151": [0.77, 0.99, -2.3], "Si192": [-1.47, -2.32, -0.32], "O203": [-1.33, 1.21, 2.16], "O246": [-0.86, 2.81, 0.18], "C134": [-0.83, 0.32, -3.01], "O261": [-2.35, -2.06, 0.98], "C150": [0.7, -2.25, -2.29], "O198": [1.16, 1.87, 2.48], "O231": [2.78, -1.7, 0.78], "Si146": [-2.36, 1.02, -2.17], "Si132": [-0.77, -1.61, -3.06], "O239": [1.48, -1.33, 3.05]}, "PBEsol's initial-state changes of the near atoms' lines, with no hole, eV": {"O210 1s": 1.34, "O209 1s": 1.87, "Si167 2p": 0.27, "O254 1s": 0.65, "Si151 2p": 0.36, "Si192 2p": 0.76, "O203 1s": 0.33, "O246 1s": 0.61, "C134 1s": 0.3, "O261 1s": -0.18, "C150 1s": -2.6, "O198 1s": 0.4, "O231 1s": 0.12, "Si146 2p": 0.29, "Si132 2p": -0.22, "O239 1s": 0.2}}, {"charge": "−1", "net_spin_moment_mu_B": 1, "hirshfeld_spins_in_dft's_HSE06": {"O209": 0.12, "O210": 0.11, "C266": 0.55}, "place": "1.2 Å into the amorphous SiO₂ from interface 1", "new_bonds_angstrom": {"Si167–C266": 1.82, "O209–C266": 1.35, "O210–C266": 1.34}, "broken_bonds_angstrom": {"C150–O210": 2.83, "Si167–O209": 2.75}, "atoms_with_a_hole": [{"atom": "C266", "which": "added", "place": "1.2 Å into the amorphous SiO₂ from interface 1", "bonds_angstrom": {"O210": 1.341, "O209": 1.345, "Si167": 1.822}, "bond_angles_degrees": [114, 120, 120], "iao_charge": 0.0, "size_check_eV": -0.02}, {"atom": "C150", "which": "3.4 Å from the defect's centre", "place": "1.2 Å into the 4H-SiC from interface 1", "bonds_angstrom": {"Si135": 1.779, "Si132": 1.779, "Si149": 1.788}, "bond_angles_degrees": [112, 113, 113], "iao_charge": -1.21, "C 1s shift, eV": {"HSE06": -2.36, "r²SCAN": -2.31, "PBEsol": -2.14}, "parts_of_PBEsol's_shift_eV": {"initial_state": -2.08, "final_state": -0.06}, "change_eV": {"HSE06": -3.85, "r²SCAN": -3.82, "PBEsol": -3.6}, "parts_of_PBEsol's_change_eV": {"initial_state": -3.26, "final_state": -0.34}, "size_check_eV": -0.07}, {"atom": "O210", "which": "bonded to the added C", "place": "1.3 Å into the amorphous SiO₂ from interface 1", "bonds_angstrom": {"C266": 1.341, "Si192": 1.643}, "bond_angles_degrees": [139], "iao_charge": -0.58, "O 1s shift, eV": {"HSE06": -0.8, "r²SCAN": -0.8, "PBEsol": -0.72}, "parts_of_PBEsol's_shift_eV": {"initial_state": -0.02, "final_state": -0.7}, "change_eV": {"HSE06": -0.18, "r²SCAN": -0.14, "PBEsol": -0.11}, "parts_of_PBEsol's_change_eV": {"initial_state": -0.48, "final_state": 0.37}, "size_check_eV": -0.02}], "near_atoms_angstrom": {"C266": [0.0, 0.0, 0.0], "O210": [-0.28, -1.31, 0.04], "O209": [0.99, 0.33, -0.85], "Si167": [-1.28, 1.23, 0.43], "Si151": [0.7, 0.91, -2.37], "O254": [-2.49, 0.72, -0.59], "O203": [-1.45, 1.22, 2.04], "Si192": [-1.48, -2.33, -0.42], "O246": [-0.93, 2.77, 0.05], "O198": [1.08, 1.87, 2.4], "C134": [-0.9, 0.27, -3.13], "O231": [2.71, -1.74, 0.66], "O261": [-2.46, -2.19, 0.85], "C150": [0.64, -2.3, -2.44], "Si146": [-2.43, 0.97, -2.25], "O239": [1.42, -1.36, 2.96], "Si176": [-0.33, 1.59, 3.17]}, "PBEsol's initial-state changes of the near atoms' lines, with no hole, eV": {"O210 1s": -0.48, "O209 1s": 0.16, "Si167 2p": -0.79, "Si151 2p": -0.6, "O254 1s": -0.22, "O203 1s": -0.51, "Si192 2p": -0.25, "O246 1s": -0.15, "O198 1s": -0.14, "C134 1s": -0.28, "O231 1s": -0.32, "O261 1s": -0.87, "C150 1s": -3.26, "Si146 2p": -0.26, "O239 1s": -0.26, "Si176 2p": -0.33}}], "agreement_of_the_functionals_on_the_changes": {"margin": 0.1, "all methods": {"on_each_atom's_sign": {"agree": 6, "disagree": 0}, "on_each_pair's_order": {"agree": 15, "disagree": 0}}, "r²SCAN against HSE06": {"on_each_atom's_sign": {"agree": 6, "disagree": 0}, "on_each_pair's_order": {"agree": 15, "disagree": 0}, "mean_difference": -0.005, "mean_absolute_difference_as_percent_of_the_mean_size": 3.3, "mean_absolute_difference_in_changes_between_atoms_as_percent_of_their_mean_size": 3.2}, "PBEsol against HSE06": {"on_each_atom's_sign": {"agree": 6, "disagree": 0}, "on_each_pair's_order": {"agree": 15, "disagree": 0}, "mean_difference": -0.0233, "mean_absolute_difference_as_percent_of_the_mean_size": 10.4, "mean_absolute_difference_in_changes_between_atoms_as_percent_of_their_mean_size": 9.9}}, "median minutes for one hole on 32 CPUs, with each functional starting from the last one's orbitals": {"PBEsol": 3.2, "r²SCAN": 4.2, "HSE06": 16.1}, "run_times": ["single points of the ground state in VASP, in PBEsol, then r²SCAN, then HSE06, 4 runs (265 to 266 atoms): 1,497 to 5,345 s each on 32 vCPUs (AMD EPYC).", "single points with a core hole in VASP, in PBEsol, then r²SCAN, then HSE06, 14 runs (265 to 266 atoms): 1,045 to 6,826 s each on 32 vCPUs (AMD EPYC, Intel Xeon).", "single points with a core hole in VASP, in PBEsol, then r²SCAN, 2 runs (266 atoms): 768 to 951 s each on 32 vCPUs (AMD EPYC)."]}